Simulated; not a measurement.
{"formula": "Cs3Ga2S4", "space_group": "C2/c", "property": "electric field gradients and quadrupole couplings", "method": {"name": "r²SCAN+rVV10", "program": "dft", "known_error": "In our tests on 74 crystals, 83 quadrupole couplings of various elements lay typically 10% from the measured ones, and within 25% four times in five, though small ones can be far off."}, "notes": ["The gradients are for atoms at rest. Vzz is the tensor's principal value of largest size. A coupling is the size of eQVzz/h, for the isotope's tabulated quadrupole moment Q (Stone, IAEA, INDC(NDS)-0833, 2021). A site's number counts its element's sites in the structure's order."], "caution": "Some of these results are doubtful; see the notes after them.", "values": {"sites": {"Cs1": {"Vzz_1e21_V_per_m2": -13.6, "asymmetry": 0.09, "isotope": "133Cs", "quadrupole_coupling_size_MHz": 1.13, "highest_NQR_line_MHz": 0.242}, "Cs2": {"Vzz_1e21_V_per_m2": -8.34, "asymmetry": 0.07, "isotope": "133Cs", "quadrupole_coupling_size_MHz": 0.692, "highest_NQR_line_MHz": 0.148}, "Ga": {"Vzz_1e21_V_per_m2": -2.85, "asymmetry": 0.98, "isotope": "69Ga", "quadrupole_coupling_size_MHz": 11.8, "highest_NQR_line_MHz": 6.78}, "S1": {"Vzz_1e21_V_per_m2": -9.18, "asymmetry": 0.38, "isotope": "33S", "quadrupole_coupling_size_MHz": 15.4, "highest_NQR_line_MHz": 7.89}, "S2": {"Vzz_1e21_V_per_m2": 16.0, "asymmetry": 0.31, "isotope": "33S", "quadrupole_coupling_size_MHz": 26.9, "highest_NQR_line_MHz": 13.6}}}, "structure": {"cell": {"a": 14.186, "b": 10.799, "c": 7.674, "beta": 99.68}, "sites": [["Cs", "4e", 0, 0.1018, 0.25], ["Cs", "8f", 0.1253, 0.3627, 0.5682], ["Ga", "8f", 0.2113, 0.1171, 0.94], ["S", "8f", 0.1324, 0.2999, 0.01], ["S", "8f", 0.1874, 0.0441, 0.6315]], "relaxed_in": "r²SCAN+rVV10", "starting_structure": "a guess, made by putting other elements into a known structure and scaling its cell"}, "ground_state": {"method": "r²SCAN+rVV10", "program": "dft", "energy_above_hull_meV_per_atom": 154, "magnetic_order": "none"}, "notes_on_the_results": {"notes": ["By Löwdin's projections, Ga's p orbital along the axis of Vzz holds 0.55 electrons, and the two across it 0.54 each on average. These counts move charge from anions to cations, so they compare only between sites with like neighbours, and to about 0.03 electron. In our tests an imbalance of under 0.2 electron followed the gradient poorly.", "At Cs1, Cs2, S1 and S2, a coarser mesh of k-points may change the gradient by up to a quarter, or by 0.04 × 10²¹ V/m² where it is small.", "Where the asymmetry is near 1, Vzz's sign and axis say little."]}, "run_times": {"this_property": ["r²SCAN+rVV10 single point with electric field gradients, 2 runs (18 atoms): 35 s (180 k-points) and 59 s (336 k-points) on 16 vCPUs (Intel Xeon).", "r²SCAN+rVV10 single point (18 atoms, 180 k-points): 42 s on 16 vCPUs (Intel Xeon).", "Together these used 36 vCPU-minutes."]}}